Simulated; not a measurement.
{"formula": "RhAu7", "space_group": "Fm-3m", "property": "Mössbauer parameters", "of": {"nucleus": "197Au"}, "method": {"name": "r²SCAN", "program": "dft", "known_error": "Those of linear gold(I) were 11 to 38% too small, and those of square-planar gold(III) up to 1.9 mm/s off, most of all where the measured one is near zero."}, "notes": ["Spin–orbit coupling is left out, which can move the gradients at and beside Au. In our tests it moved some heavy elements' by next to nothing, and Bi's in Bi₂Se₃ by over half.", "The line was fitted to shifts from −1.47 to +2.45 mm/s, so one outside that range may be further off."], "structure": {"cell": {"a": 8.167}, "sites": [["Rh", "4a", 0, 0, 0], ["Au", "4b", 0.5, 0.5, 0.5], ["Au", "24d", 0, 0.25, 0.25]], "relaxed_in": "r²SCAN", "starting_structure": "a calculated one from the Alexandria database"}, "values": {"sites": {"Au1": {"isomer_shift_mm_per_s": null, "quadrupole_splitting_mm_per_s": 0}, "Au2": {"isomer_shift_mm_per_s": null, "quadrupole_splitting_mm_per_s": -0.43, "Vzz_1e21_V_per_m2": -4.02, "asymmetry": 0.24, "Vzz_axis": "along ⟨110⟩ (towards a neighbouring Rh)"}}}, "ground_state": {"method": "r²SCAN", "program": "dft", "energy_above_hull_meV_per_atom": 71, "magnetic_order": "none"}, "notes_on_the_results": {"notes": ["The parameters are for atoms at rest. Velocities are for the γ ray of 77.3 keV. The splitting has the sign of eQVzz, for the ground level's tabulated quadrupole moment Q of +547 mb (Stone, IAEA, INDC(NDS)-0833, 2021). A site's number counts its element's sites in the structure's order.", "At Au1 the isomer shift comes out as −1.54 mm/s.", "At Au2 the isomer shift comes out as −0.43 mm/s.", "By Löwdin's projections in the DFT code, Au1's d orbitals hold 9.78 electrons; Au2's d orbitals hold 9.75 electrons, and dxy + dx²−y² − (dxz + dyz)/2 − dz² is +0.02, with z along the axis of Vzz. These counts move charge from anions to cations, so they compare only between sites with like neighbours, and to about 0.03 electron. A positive imbalance makes Vzz more positive, but uneven p orbitals, which aren't counted, often outweigh it.", "The isomer shift is against a source in Pt, from the density at the nucleus by a straight line that is fitted to the measured shifts of 12 sites. It misses those by nearly a fifth of their range, so the shift isn't given as a value."]}, "run_times": {"this_property": ["r²SCAN single point with electric field gradients (8 atoms, 14×14×14 k-mesh): 26 s on 4 vCPUs (Intel Xeon).", "r²SCAN single point with electric field gradients on a coarser k-mesh as a check (8 atoms, 11×11×11 k-mesh): 42 s on 4 vCPUs (Intel Xeon).", "r²SCAN single point (8 atoms, 9×9×9 k-mesh): 11 s on 4 vCPUs (AMD EPYC).", "Together these used 5.3 vCPU-minutes."]}}